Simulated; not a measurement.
{"formula": "BaAg2ZnAl", "space_group": "Imm2", "property": "optical response and colour of a metal", "method": {"name": "r²SCAN", "program": "dft", "known_error": "In our tests on 21 metals, its reflectance near 633 nm missed the measured one by 4 percentage points in the median, but by 19 to 28 in copper, TiN and AuAl₂, and in an earlier test by 38 in VN."}, "notes": ["The spectrum is that of independent particles, without local fields or spin–orbit coupling. The free electrons' damping isn't calculated, but taken as 0.1 eV. The transitions between bands are smeared by 0.1 eV, and their lifetimes, which would smooth peaks and dips, are left out.", "A reflectance is a flat surface's at normal incidence, and the colour is that of its mirror reflection in daylight. They and ε are means over polarisations. The film is free-standing and has that mean ε, and the sunlight is AM1.5G. The sphere is far smaller than the wavelength, and a value for a range is a mean over photon energy.", "r²SCAN puts the filled d bands of Ag too high, so any transitions from them begin too low, in a true metal by some tenths of an eV.", "The lowest plasmon is taken as the first energy at which ε₁ rises through zero with an ε₂ under 2, or under 5 if that zero is sharp. The strongest peak of energy loss can lie far higher. Over 8 eV ε₁ often grazes zero, so the plasmon can be many eV wide, and another zero could have counted. Its energy hasn't been tested against measurement."], "structure": {"cell": {"a": 4.511, "b": 4.596, "c": 11.337}, "sites": [["Ba", "2a", 0, 0, 0], ["Ag", "2a", 0, 0, 0.3819], ["Ag", "2b", 0, 0.5, 0.2433], ["Zn", "2a", 0, 0, 0.6255], ["Al", "2b", 0, 0.5, 0.7484]], "relaxed_in": "r²SCAN", "starting_structure": "a calculated one from the Alexandria database"}, "values": {"unscreened_plasma_energy_of_free_electrons_eV": 4.83, "least_unscreened_plasma_energy_over_polarisations_eV": 3.59, "polarisation_of_plasmon_and_onset": "along a", "lowest_plasmon_eV": 9.11, "interband_onset_eV": null, "reflectance_percent": {"450 nm": 64, "550 nm": 65, "633 nm": 70, "650 nm": 70}, "permittivity_at_633_nm": {"ε1": -12, "ε2": 13}, "interband_ε2": {"0.5 eV": 47, "0.75 eV": 39, "1 eV": 36, "1.25 eV": 33, "1.5 eV": 29, "2 eV": 12, "3 eV": 4.9, "5 eV": 4.8}, "plasmonic_quality_−ε1/ε2_at_633_nm": 0.91, "colour_CIELAB": {"L*": 85, "a*": 2, "b*": 2, "C*": 3}, "sunlight_absorbed_by_an_opaque_piece_percent": 32, "daylight_through_a_10_nm_film_percent": 32, "width_of_hyperbolic_range_eV": 0.0, "absorption_of_a_small_sphere_in_water_um2_per_um3": {"400 to 700 nm": 26, "700 to 1350 nm": 4.1}, "mean_interband_ε2_from_800_to_2500_nm": 36}, "ground_state": {"method": "r²SCAN", "program": "dft", "energy_above_hull_meV_per_atom": 91, "magnetic_order": "none"}, "notes_on_the_results": {"notes": ["The free electrons' plasma energy is 4.83 eV (5.6 along a, 5.1 along b and 3.6 along c). The plasmon is given for light polarised along a, where the crystal conducts best. With the transitions between bands, the lowest plasmon lies at 9.11 eV, where that polarisation's ε₁ rises through zero and ε₂, with the free electrons' part, is 1.3.", "For light polarised along a, the ε₂ of the transitions between bands is already over 1 at 0.3 eV, the lowest energy that is looked at, so no onset is given. A clear window, in which it stays under 1 just above the plasmon, is looked for only where the plasmon lies under 5 eV.", "At 633 nm, depending on the polarisation, it reflects 72% along a, 65% along b and 73% along c, a contrast of 8 points.", "The absorption of a small sphere of it in water has no strong, clear peak between 0.5 and 5 eV, but rises to 100 μm² per μm³ by 5 eV. The sphere's plasmon needs ε₁ near −3.5 and a small ε₂.", "From 0.58 eV to 0.78 eV, ε₁ is negative for one polarisation and positive for another, and that is the widest of several such stretches. But to count as hyperbolic it has to be larger in size than ε₂ in both, and no such range is 0.05 eV wide. Within that stretch it comes nearest at 0.68 eV, where ε is −46 + 45i along a, −44 + 33i along b and 3.3 + 59i along c."]}, "run_times": {"this_property": ["r²SCAN single point with independent-particle optics (5 atoms, 480 k-points, 240-point k-mesh for the optics, 72 bands, k·p interpolation between the k-points): 88 s on 4 vCPUs (Intel Xeon)."]}}